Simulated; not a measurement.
{"material": "amorphous Hf₃₇La₃₁Al₂₅Ta₇ oxide", "nominal_atomic_percent": {"Al": 9.07, "Hf": 13.43, "La": 11.25, "O": 63.7, "Ta": 2.54}, "how_its_cells_were_made": "The learned potential PET-MAD-S 1.6 cooled 6 melts of about 99 atoms (starting temperature 4300 to 4500 K) at 94 to 99 K/ps, with its pressure corrected to DFT's, to 45% of their starting temperature, and then to 300 K in a few ps. VASP, in r²SCAN+rVV10 without spin, then relaxed each glass's atoms and volume at 0 K. Springs kept the hot anions from pairing. So fast a quench leaves more disorder than a real glass has, and the composition may really crystallise or unmix.", "cells": 6, "density": {"method": "The volume that VASP's r²SCAN+rVV10 gave after the learned potential's quench.", "known_error": "It was 4% from the measured density (root mean square) in 45 oxide glasses and dense films.", "g_per_cm3": 6.97}, "thermal_conductivity": {"method": "Calculated by the harmonic theory of Allen and Feldman, in r²SCAN+rVV10 without spin, by our plane-wave PAW DFT code. That relaxed each cell's atoms again at its volume, to 0.003 eV/Å, and found its force constants by perturbation theory, at 500 eV and Γ. They were interpolated to 4×4×4 wavevectors, with the long-ranged forces of the Born charges. A mode's diffusivity sums its couplings to the others by the heat flux, and we gave that sum's delta function a Gaussian's standard deviation of 1.1 to 1.2 meV, which is four spacings of the lower half of the modes. The modes have Bose–Einstein statistics, and the structure is frozen at every temperature. Anharmonicity, the long free paths of sound waves, any electrons' heat and a film's interfaces are left out.", "known_error": "It usually reads low, and it failed its check on films. For about 55 bulk oxide glasses at room temperature, it gave a median 0.8 of the measured value, and 0.65 to 1.1 for eight in ten. About a quarter of those were measured as diffusivities, which we multiplied by our own heat capacities. For 19 oxide and nitride films the median was 0.8 too, but that range was 0.5 to 1.6, and it predicted the changes between one laboratory's films no better than assuming none. In–Zn and In–Ga–Zn oxides read 0.45 to 0.75, and no oxide of Hf or Zr could be checked. Other temperatures are nearly unchecked, and the cold values can be much lower still, as Si₃N₄'s was at 100 K.", "numerical_tests": "In tests on three to fourteen oxide cells each, other k-points, a higher cutoff or HSE06 moved the value at 300 K by under 2%. Twice the atoms moved Al₂O₃'s by 2%, and SiO₂'s by −1 ± 8%. VASP's force constants, with our own sum, agreed within 3% in two cells.", "cautions": ["Some of these results are doubtful; see the notes after them."], "at_300_k_w_per_m_k": 0.744, "its_standard_error_over_the_cells": 0.005, "by_cell_at_300_k_w_per_m_k": {"1": 0.748, "2": 0.739, "3": 0.765, "4": 0.733, "5": 0.74, "6": 0.739}, "thermal_diffusivity_at_300_k_mm2_per_s": 0.322, "by_temperature_w_per_m_k": {"100 K": 0.377, "150 K": 0.513, "200 K": 0.615, "250 K": 0.69, "300 K": 0.744, "400 K": 0.812, "500 K": 0.85, "600 K": 0.873}, "notes_on_the_results": {"cautions": ["In cell 1, some interpolated modes away from Γ are imaginary, and are left out."]}}, "minimum_thermal_conductivity": {"method": "Cahill and Pohl's formula, for comparison, with the speeds of sound from Voigt's averages of VASP's r²SCAN+rVV10 elastic constants. For those a learned potential proposed how the ions follow a strain.", "known_error": "For about 75 oxides and nitrides, the value at 300 K was a median 1.0 times the measured one, and 0.7 to 1.6 for eight in ten. Such cells' Young's moduli average about a fifth under the measured ones, so the speeds are probably a tenth low.", "longitudinal_and_transverse_speeds_km_per_s": [4.72, 2.45], "at_300_k_w_per_m_k": 0.86, "at_high_temperature_w_per_m_k": 0.94}, "thermodynamics": {"method": "Our harmonic sums over the same r²SCAN+rVV10 modes of our DFT code, at constant volume.", "known_error": "They weren't checked against measurements. They leave out anharmonicity, expansion, the glass transition and the configurational entropy.", "heat_capacity_j_per_g_k": {"100 K": 0.144, "150 K": 0.21, "200 K": 0.263, "250 K": 0.302, "300 K": 0.332, "400 K": 0.369, "500 K": 0.391, "600 K": 0.404}, "vibrational_entropy_at_300_k_j_per_k_and_mole_of_atoms": 20.7, "zero_point_energy_mev_per_atom": 67.9}, "vibrations": {"method": "Our sums over the same harmonic r²SCAN+rVV10 modes and Allen–Feldman diffusivities of our DFT code, with the cells pooled. A participation ratio is 1 where all atoms share a mode's energy equally.", "known_error": "They weren't checked against measurements. In four cells of various glasses, VASP's wavenumbers agreed within about 5 cm⁻¹ (root mean square). So small a cell describes the lowest band poorly, and overstates a localised mode's participation ratio.", "columns": ["per cent of the modes", "their mean diffusivity in mm²/s", "per cent of the conductivity at 300 K", "their mean participation ratio at Γ", "per cent of the infrared intensity at Γ, by the Born charges of every cell"], "by_wavenumber_per_cm": {"0 to 50": [2.4, 0.712, 7.0, 0.16, 0.3], "50 to 100": [8.9, 0.459, 16.6, 0.22, 1.3], "100 to 150": [9.7, 0.365, 14.1, 0.26, 2.2], "150 to 200": [8.9, 0.298, 10.3, 0.34, 4.4], "200 to 250": [7.9, 0.254, 7.5, 0.39, 6.5], "250 to 300": [7.3, 0.277, 7.2, 0.38, 9.7], "300 to 350": [7.2, 0.291, 7.1, 0.35, 12.2], "350 to 400": [6.7, 0.304, 6.4, 0.36, 9.7], "400 to 450": [6.6, 0.294, 5.7, 0.34, 9.2], "450 to 500": [5.9, 0.276, 4.4, 0.3, 7.2], "500 to 550": [5.6, 0.276, 3.8, 0.28, 7.9], "550 to 600": [4.8, 0.275, 3.0, 0.26, 7.0], "600 to 650": [4.0, 0.274, 2.3, 0.25, 6.0], "650 to 700": [3.7, 0.261, 1.7, 0.25, 5.0], "700 to 750": [3.8, 0.221, 1.4, 0.2, 4.6], "750 to 800": [2.9, 0.182, 0.8, 0.16, 2.6], "800 to 850": [2.4, 0.154, 0.5, 0.11, 2.7], "850 to 900": [1.1, 0.09, 0.1, 0.06, 1.4], "900 to 950": [0.1, 0.029, 0.0, 0.03, 0.1]}}, "dielectric_response": {"method": "Perturbation theory in r²SCAN+rVV10 by our DFT code, on a shifted 2×2×2 mesh, with the ions' part from the harmonic modes at Γ. One soft mode can dominate that part in a cell, so these are medians over every cell.", "known_error": "These weren't themselves checked against measurements. In 356 oxide cells both constants were a median 2% above those of a method in VASP, whose static constant erred by about 25% against measured oxides. That one was 1.6 to 1.8 times too high for five of nine films with much La or Zr, and only 0.4 to 0.6 of the four highest measured constants, those of Nb₂O₅, SrTa₂O₆, LaLuO₃ and a bismuth borate.", "electronic_dielectric_constant": 3.92, "static_dielectric_constant": 19.0, "mean_born_charges_e": {"Al": 2.87, "Hf": 4.74, "La": 4.19, "O": -2.36, "Ta": 5.29}}, "run_times": ["r²SCAN+rVV10 relaxation, perturbation theory with a field and Allen–Feldman sums in our DFT code, 6 runs (96 to 102 atoms): 612 to 782 s each on 16 vCPUs (AMD EPYC)."]}